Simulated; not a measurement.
{"formula": "Y7Ru6Sn23", "space_group": "P-3m1", "property": "electric field gradients and quadrupole couplings", "method": {"name": "r²SCAN", "program": "dft", "known_error": "In our tests on 74 crystals, 83 quadrupole couplings of various elements lay typically 10% from the measured ones, and within 25% four times in five, though small ones can be far off."}, "notes": ["The gradients are for atoms at rest. Vzz is the tensor's principal value of largest size. A coupling is the size of eQVzz/h, for the isotope's tabulated quadrupole moment Q (Stone, IAEA, INDC(NDS)-0833, 2021). A site's number counts its element's sites in the structure's order.", "Spin–orbit coupling is left out, which can move the gradients at and beside Sn. In our tests it moved some heavy elements' by next to nothing, and Bi's in Bi₂Se₃ by over half."], "caution": "Some of these results are doubtful; see the notes after them.", "values": {"sites": {"Y1": {"Vzz_1e21_V_per_m2": 0.23, "asymmetry": 0.0}, "Y2": {"Vzz_1e21_V_per_m2": -2.63, "asymmetry": 0.68}, "Ru": {"Vzz_1e21_V_per_m2": 2.83, "asymmetry": 0.32, "Vzz_axis": "at 41° to its shortest bond (to Sn)", "isotope": "101Ru", "quadrupole_coupling_size_MHz": 31.5, "highest_NQR_line_MHz": 9.26}, "Sn1": {"Vzz_1e21_V_per_m2": -7.23, "asymmetry": 0.0}, "Sn2": {"Vzz_1e21_V_per_m2": -8.33, "asymmetry": 0.0}, "Sn3": {"Vzz_1e21_V_per_m2": 23.8, "asymmetry": 0.0}, "Sn4": {"Vzz_1e21_V_per_m2": 28.9, "asymmetry": 0.95}, "Sn5": {"Vzz_1e21_V_per_m2": -25.1, "asymmetry": 0.46}, "Sn6": {"Vzz_1e21_V_per_m2": 23.8, "asymmetry": 0.1}}}, "structure": {"cell": {"a": 9.834, "c": 9.993}, "sites": [["Y", "1a", 0, 0, 0], ["Y", "6i", 0.484, 0.516, 0.302], ["Ru", "6i", 0.1693, 0.8307, 0.7979], ["Sn", "1b", 0, 0, 0.5], ["Sn", "2d", "1/3", "2/3", 0.1253], ["Sn", "2d", "1/3", "2/3", 0.8234], ["Sn", "6g", 0.348, 0, 0], ["Sn", "6i", 0.1166, 0.8834, 0.2778], ["Sn", "6i", 0.2227, 0.7773, 0.5386]], "relaxed_in": "r²SCAN", "starting_structure": "a guess, made by putting other elements into another crystal's structure, and relaxing or resizing it with learned potentials"}, "ground_state": {"method": "r²SCAN", "program": "dft", "energy_above_hull_meV_per_atom": 0, "magnetic_order": "none"}, "notes_on_the_results": {"notes": ["By Löwdin's projections, Ru's d orbitals hold 7.61 electrons, and dxy + dx²−y² − (dxz + dyz)/2 − dz² is +0.04, with z along the axis of Vzz. These counts move charge from anions to cations, so they compare only between sites with like neighbours, and to about 0.03 electron. A positive imbalance makes Vzz more positive, but uneven p orbitals, which aren't counted, often outweigh it.", "At Y1, Y2, Sn1, Sn2, Sn3, Sn4, Sn5 and Sn6, a coarser mesh of k-points may change the gradient by up to a quarter, or by 0.04 × 10²¹ V/m² where it is small.", "Where the asymmetry is near 1, Vzz's sign and axis say little."]}, "run_times": {"this_property": ["r²SCAN single point with electric field gradients, 2 runs (36 atoms): 19 s (144 k-points) and 30 s (5×5×5 k-mesh) on 16 vCPUs.", "r²SCAN single point (36 atoms, 5×5×5 k-mesh): 76 s on 16 vCPUs (Intel Xeon).", "Together these used 33 vCPU-minutes."]}}